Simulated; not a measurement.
{"formula": "Sr2RhZn4Ga3", "space_group": "P-4m2", "property": "orbital make-up of the electronic states", "method": {"name": "r²SCAN, with Löwdin's projections of the states", "program": "our DFT code", "known_error": "In our tests on 61 crystals, our DFT code and VASP agreed within 0.05 eV on a centre and 1 point on a share nine times in ten, but another choice of orbitals often changes a share by 10 to 60% of itself, and typically moves a centre by 0.1 eV, or by 0.3 for an early metal's d and 0.7 for a metal's p."}, "notes": ["Our DFT code projects the states on free atoms' orbitals, made orthogonal by Löwdin's method, and our own script averages over energy, so counts and shares are approximate.", "A shell's centre is the mean energy of the middle 80% of its filled states, over all its element's atoms, and its marks are the means around their 10% and 90% points. Its count includes its share of the bonds, so a formally empty shell has one too.", "In our tests against measurement (in arXiv:1505.05245 and arXiv:2007.11150), r²SCAN put the d states of Zn and Cd 1.6 to 3.2 eV too high.", "Energies are from the Fermi level, and states are counted down to −12 eV, or −17 for Zn 3d, Ga 4s and Ga 4p. A shell may have gaps between its marks, so its centre is a mean and needn't be a level. Weight in a distant band can pull a mark far out, and the centre too.", "Densities of states are of both spins, and are converged to about 5%, except beside narrow peaks and in dips. Those at the Fermi level are averaged over about 0.1 eV, so beside a steep edge they take in its tail.", "The rest of the states lies in shells that aren't named, such as most elements' outer s, or in no orbital, as between the atoms. Most metals' empty p shells aren't projected on, so their neighbours' counts and shares take in part of that weight.", "The empty d shell of Sr is projected on for the shares, and not for the counts.", "The d shell of Sr is wide enough to take in part of the neighbours' states, so its weight at the Fermi level can be too high."], "values": {"filled_shells": {"Rh 4d": {"electrons_per_atom": 8.7, "centre_eV": -1.89, "lower_mark_eV": -3.6, "upper_mark_eV": -0.7}, "Zn 3d": {"electrons_per_atom": 10.0, "centre_eV": -7.35, "lower_mark_eV": -7.7, "upper_mark_eV": -7.1}, "Ga 4s": {"electrons_per_atom": 1.6, "centre_eV": -6.37, "lower_mark_eV": -8.6, "upper_mark_eV": -2.2}, "Ga 4p": {"electrons_per_atom": 3.2, "centre_eV": -2.32, "lower_mark_eV": -5.9, "upper_mark_eV": -0.4}}, "states_at_the_fermi_level_per_eV_per_atom": 0.38, "mean_states_per_eV_per_atom_in_ranges_from_the_fermi_level": {"−1.5 to 0 eV": 0.58, "−0.3 to 0 eV": 0.43, "0 to 0.3 eV": 0.36, "0 to 1.5 eV": 0.37}, "shares_at_the_fermi_level_percent": {"Ga 4p": 43, "Rh 4d": 20, "Sr 4d": 20, "Ga 4s": 3, "Zn 3d": 1, "the rest": 12}, "states_at_the_fermi_level_per_eV_per_atom_of_its_element": {"Sr 4d": 0.38, "Rh 4d": 0.77, "Zn 3d": 0.014, "Ga 4s": 0.044, "Ga 4p": 0.54}}, "structure": {"cell": {"a": 4.278, "c": 10.76}, "sites": [["Sr", "2g", 0, 0.5, 0.2469], ["Rh", "1a", 0, 0, 0], ["Zn", "1c", 0.5, 0.5, 0.5], ["Zn", "1d", 0, 0, 0.5], ["Zn", "2g", 0, 0.5, 0.873], ["Ga", "1b", 0.5, 0.5, 0], ["Ga", "2g", 0, 0.5, 0.6329]], "relaxed_in": "r²SCAN", "starting_structure": "a calculated one from the Alexandria database"}, "ground_state": {"method": "r²SCAN", "program": "our DFT code", "energy_above_hull_meV_per_atom": 88, "magnetic_order": "none"}, "notes_on_the_results": {"notes": ["Within 1.5 eV of the Fermi level the density of states, per eV and atom and averaged over about 0.1 eV, is highest (0.80) at −1.20 eV. It stays above half of that from −2.58 to −0.03 eV, which reaches beyond those 1.5 eV. Within 1.5 eV of the Fermi level it is lowest (0.26) at the upper end of that range."]}, "run_times": {"this_property": ["Our DFT code, r²SCAN single point with density of states, 2 runs (10 atoms, 256 k-points, 1,350-point k-mesh for the density of states): 45 to 48 s each on 16 vCPUs (Intel Xeon).", "Of these, the runs added for the analysis of the shells (methods run: r²SCAN) used 13 vCPU-minutes.", "Of these, the runs added for the analysis of the Fermi level (methods run: r²SCAN) used 12 vCPU-minutes.", "A calculation may also rest on runs that weren't added for it."]}}